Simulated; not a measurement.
{"formula": "Sc2B3C2", "space_group": "Cmmm", "property": "orbital make-up of the electronic states", "method": {"name": "r²SCAN, with Löwdin's projections of the states", "program": "our DFT code", "known_error": "In our tests on 61 crystals, our DFT code and VASP agreed within 0.05 eV on a centre and 1 point on a share nine times in ten, but another choice of orbitals often changes a share by 10 to 60% of itself, and typically moves a centre by 0.1 eV, or by 0.3 for an early metal's d and 0.7 for a metal's p."}, "notes": ["Our DFT code projects the states on free atoms' orbitals, made orthogonal by Löwdin's method, and our own script averages over energy, so counts and shares are approximate.", "A shell's centre is the mean energy of the middle 80% of its filled states, over all its element's atoms, and its marks are the means around their 10% and 90% points. Its count includes its share of the bonds, so a formally empty shell has one too.", "Energies are from the Fermi level, and states are counted down to −17 eV. A shell may have gaps between its marks, so its centre is a mean and needn't be a level. Weight in a distant band can pull a mark far out, and the centre too.", "Densities of states are of both spins, and are converged to about 5%, except beside narrow peaks and in dips. Those at the Fermi level are averaged over about 0.1 eV, so beside a steep edge they take in its tail.", "The rest of the states lies in shells that aren't named, such as most elements' outer s, or in no orbital, as between the atoms. Most metals' empty p shells aren't projected on, so their neighbours' counts and shares take in part of that weight.", "The d shell of Sc is wide enough to take in part of the neighbours' states, so its weight in the filled states and at the Fermi level can be too high."], "structure": {"cell": {"a": 3.204, "b": 13.543, "c": 3.347}, "sites": [["Sc", "4i", 0, 0.1402, 0], ["B", "2c", 0.5, 0, 0.5], ["B", "4j", 0, 0.2819, 0.5], ["C", "4j", 0, 0.3949, 0.5]], "relaxed_in": "r²SCAN", "starting_structure": "a calculated one, made by putting other elements into a structure from the Materials Project or the Crystallography Open Database and relaxing it with the learned potential PET-OMat"}, "values": {"filled_shells": {"Sc 3d": {"electrons_per_atom": 1.8, "centre_eV": -3.08, "lower_mark_eV": -9.8, "upper_mark_eV": -0.4}, "B 2p": {"electrons_per_atom": 2.5, "centre_eV": -5.42, "lower_mark_eV": null, "upper_mark_eV": -1.6}, "C 2p": {"electrons_per_atom": 3.5, "centre_eV": -4.93, "lower_mark_eV": -9.3, "upper_mark_eV": -1.7}}, "states_at_the_fermi_level_per_eV_per_atom": 0.28, "mean_states_per_eV_per_atom_in_ranges_from_the_fermi_level": {"−1.5 to 0 eV": 0.24, "−0.3 to 0 eV": 0.26, "0 to 0.3 eV": 0.27, "0 to 1.5 eV": 0.17}, "shares_at_the_fermi_level_percent": {"Sc 3d": 57, "B 2p": 25, "C 2p": 13, "the rest": 5}, "states_at_the_fermi_level_per_eV_per_atom_of_its_element": {"Sc 3d": 0.56, "B 2p": 0.16, "C 2p": 0.13}}, "ground_state": {"method": "r²SCAN", "program": "our DFT code", "energy_above_hull_meV_per_atom": 44, "magnetic_order": "none"}, "notes_on_the_results": {"notes": ["Part of B 2p lies far down, among the s bands, which pull its lower mark down to −11.9 eV, so that isn't given as a value.", "Within 1.5 eV of the Fermi level the density of states, per eV and atom and averaged over about 0.1 eV, is highest (0.28) at +0.05 eV. Within 1.5 eV of the Fermi level it is lowest (0.11) at +0.95 eV."]}, "run_times": {"this_property": ["Our DFT code, r²SCAN single point with density of states (7 atoms, 11×11×11 k-mesh, 8,820-point k-mesh for the density of states): 16 s on 16 vCPUs (AMD EPYC)."]}}